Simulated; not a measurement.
{"formula": "Sr4GaNbO8", "space_group": "P2_1/c", "property": "refractive index and optical absorption", "method": {"name": "r²SCAN by independent particles, moved to HSE06's gap, without excitons, local fields, phonons or spin–orbit coupling", "program": "dft", "known_error": "In our tests on 54 crystals with direct gaps over 1.2 eV, it missed the refractive index measured below the gap by 3% on average, while Abbe numbers were about a quarter too high, and absorption near the edge was often only half the measured."}, "notes": ["The onsets share the error of HSE06's gap. In our tests on 35 oxides of early transition metals to which it gave over 4 eV, HSE06's gap was always wider than the measured one, mostly an edge of absorption, by 1.0 eV on average.", "The remaining notes are on the crystal's structure and ground state.", "In a wide-gap oxide of Ti, V, Nb, Ta, Mo or W, the gap in r²SCAN is typically 0 to 15% below the measured edge of absorption, by our tests."], "structure": {"cell": {"a": 7.213, "b": 5.822, "c": 19.943, "beta": 97.84}, "sites": [["Sr", "4e", 0.0025, 0.2488, 0.3629], ["Sr", "4e", 0.2054, 0.2224, 0.0468], ["Sr", "4e", 0.3591, 0.7156, 0.29], ["Sr", "4e", 0.4722, 0.7473, 0.0993], ["Ga", "4e", 0.2383, 0.7174, 0.9436], ["Nb", "4e", 0.1612, 0.2374, 0.2116], ["O", "4e", 0.0061, -0.0025, 0.2568], ["O", "4e", 0.0463, 0.6981, 0.373], ["O", "4e", 0.1601, 0.6997, 0.5252], ["O", "4e", 0.2538, 0.0979, 0.443], ["O", "4e", 0.2853, 0.0331, 0.6634], ["O", "4e", 0.2995, 0.5113, 0.6805], ["O", "4e", 0.3178, 0.2218, 0.7951], ["O", "4e", 0.4513, 0.6603, 0.4186]], "relaxed_in": "r²SCAN", "starting_structure": "a guess, made by putting other elements into another crystal's structure, and relaxing or resizing it with learned potentials"}, "values": {"refractive_index_at_long_wavelengths": 1.9, "electronic_permittivity": 3.63, "refractive_index_at_589_nm": 1.94, "refractive_index_at_589_nm_by_polarisation": {"nearly perpendicular to the bc plane": 1.92, "along b": 1.95, "at 4° from c": 1.95}, "birefringence_at_long_wavelengths": 0.026, "birefringence_at_589_nm": 0.028, "abbe_number": 34, "onset_of_direct_absorption_at_1_per_μm_eV": 4.91, "onset_above_band_gap_eV": 0.16, "onset_of_direct_absorption_at_10_per_μm_eV": 5.31, "direct_absorption_at_589_nm_per_μm": 0, "efficiency_of_an_ideal_solar_cell_0.5_μm_thick_by_direct_absorption_percent": 0.0}, "ground_state": {"method": "r²SCAN", "program": "dft", "energy_above_hull_meV_per_atom": 0, "magnetic_order": "none"}, "notes_on_the_results": {"notes": ["Every transition is moved up by 1.04 eV, which makes the least direct gap 4.77 eV, as in HSE06. That is also its band gap, to within 0.02 eV.", "The transition across r²SCAN's least direct gap, at Γ, is forbidden or nearly so: its Kane energy 2|p|²/m is under 0.01 eV. The first transition at that point whose mean Kane energy is 1 eV or more lies 0.76 eV higher.", "Some polarisation reaches 1 per μm at 4.87 eV, and at 5.22 eV all of them do, a spread of 0.35 eV. The first polarisation lies at 28° from a and the last at 42° from c, 84° apart.", "Up to 12 eV, the mean ε₂, smoothed by 0.1 eV, has peaks of 4.4 at 6.7 eV and 4.4 at 9.6 eV."]}, "run_times": {"this_property": ["HSE06 single point with band energies (56 atoms, 8 k-points, bands at 5 k-points): 43 s on 32 vCPUs (AMD EPYC).", "r²SCAN single point with independent-particle optics (56 atoms, 24 k-points, 12-point k-mesh for the optics, 501 bands, k·p interpolation between the k-points): 67 s on 16 vCPUs (AMD EPYC).", "r²SCAN single point with independent-particle optics (56 atoms, 24 k-points, 1 k-point for the optics, 198 empty bands): 60 s on 16 vCPUs (AMD EPYC).", "Together these used 57 vCPU-minutes."]}}